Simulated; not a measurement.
{"formula": "Fr3Cu2Cl6", "space_group": "I4/mmm", "property": "relaxed structure and formation energy", "method": {"name": "r²SCAN+rVV10", "program": "dft", "known_error": "On compounds with a large volume per atom in our tests, it missed measured formation enthalpies by 0.06 eV per atom and volumes by 1.7% on average."}, "notes": ["A learned potential took the relaxation's first steps, and DFT finished it. No distortion of lower symmetry was looked for, except any that an order of spins or orbitals brings, so the crystal may be unstable against one.", "The values with spin–orbit coupling rest on a further run, with no atom moved and the spins started along c. All the others leave it out.", "The hull is built from a list of measured and predicted phases of these elements, in the same method. Most of those were relaxed by a learned potential and then loosely by DFT, which in a few left the potential's cell as it was.", "The states at the Fermi level are averaged over about 0.1 eV.", "A label such as Fr1 counts that element's sites, in the structure's order.", "The formation energy is relative to bcc Fr (a calculated form, as the solid has never been made), fcc Cu and Cl₂ molecules.", "Our list of phases has no other structure of this formula, so none was compared.", "Nearly all the compounds of Fr from which the hull is built are copies of like elements' compounds, so a missing competing phase is likelier than usual.", "r²SCAN binds monovalent Cu in halides too weakly against divalent Cu and the metal, by 0.3 to 0.5 eV for each Cu atom in our tests against measurement. So it makes the real CuCl, CuBr and CuI unstable, and halides with less Cu too stable.", "Francium has no stable isotope, so this crystal is radioactive.", "Without a U, r²SCAN+rVV10 can turn an insulating oxide or halide with moments into a metal.", "r²SCAN+rVV10 can give a metal moments that are too large, or that the real one lacks, and can choose the wrong order."], "caution": "Some of these results are doubtful; see the notes after them.", "values": {"formation_energy_eV_per_atom": -1.575, "energy_above_hull_meV_per_atom": 36, "band_gap_eV": 0.0, "states_at_fermi_level_per_eV_per_atom": 0.13, "unenhanced_sommerfeld_coefficient_mJ_per_K2_per_mol_of_atoms": 0.3, "density_g_per_cm3": 5.04, "volume_Å3_per_atom": 30.2, "magnetic_order": "antiferromagnetic", "kind_of_order_is_decided_in_this_method": true, "net_moment_μB_per_formula_unit": 0.0, "formation_energy_with_spin_orbit_eV_per_atom": -1.576, "band_gap_with_spin_orbit_eV": 0.0, "states_at_fermi_level_with_spin_orbit_per_eV_per_atom": 0.13, "dimensions_of_bonding": 3, "is_polar": false, "nearest_neighbours_Å": {"Cu–Cl": 2.39, "Fr–Cl": 3.43}, "neighbours": {"Fr1": "8 Cl at 3.52 Å", "Fr2": "9 Cl (4 at 3.43, 1 at 3.58 and 4 at 3.59 Å)", "Cu": "5 Cl (1 at 2.39 and 4 at 2.46 Å) [CuCl₅ square pyramid]", "Cl1": "1 Cu at 2.39 Å and 5 Fr (4 at 3.43 and 1 at 3.58 Å)", "Cl2": "2 Cu at 2.46 Å (159° apart) and 4 Fr (2 at 3.52 and 2 at 3.59 Å)"}, "lowest_mixture_of_other_formulas": [{"formula": "Fr2CuCl4", "space_group": "Cmce", "share_of_atoms": 0.955, "formation_energy_eV_per_atom": -1.689, "structure_is_by_analogy": true}, {"formula": "Cu", "share_of_atoms": 0.045}], "energy_above_that_mixture_meV_per_atom": 36}, "structure": {"cell": {"a": 4.841, "c": 28.352}, "sites": [["Fr", "2a", 0, 0, 0], ["Fr", "4e", 0, 0, 0.1839], ["Cu", "4e", 0, 0, 0.3943], ["Cl", "4e", 0, 0, 0.31], ["Cl", "8g", 0, 0.5, 0.0901]], "relaxed_in": "r²SCAN+rVV10", "before_relaxation": {"source": "a guess, made by putting other elements into another crystal's structure, with its cell estimated from like compounds, by learned potentials and a fit to DFT's volumes", "space_group": "I4/mmm", "cell": {"a": 4.874, "c": 28.519}, "sites": [["Fr", "2a", 0, 0, 0], ["Fr", "4e", 0, 0, 0.1821], ["Cu", "4e", 0, 0, 0.395], ["Cl", "4e", 0, 0, 0.31], ["Cl", "8g", 0, 0.5, 0.0889]]}}, "notes_on_the_results": {"notes": ["Through its 5 Cl, Cu shares corners with 4 Cu (Cu–Cl–Cu 159°). That count leaves out Fr.", "The relaxed crystal is itself among the listed phases, one built by analogy with a form of Cs₃Cu₂Cl₆.", "In its magnetic order, a distortion shifts atoms by up to 0.02 Å, which is averaged out in the structure that is given.", "Its electrons could fill whole bands, but these overlap the next by at least 1.00 eV."]}, "run_times": {"relaxation_and_ground_state": ["The learned potential PET-MAD, first guess at the structure, which DFT may not use (11 atoms): 7 s on 4 vCPUs (AMD EPYC).", "r²SCAN+rVV10 single point, 4 runs (11 atoms): from 12 s (72 k-points, light settings) to 55 s (72 k-points, spin-polarised, light settings) on 4 vCPUs (Intel Xeon), summing to 2.3 min.", "r²SCAN+rVV10 single point, 9 runs (spin-polarised): from 23 s (22 atoms, 36 k-points, light settings) to 2.2 min (22 atoms, 160 k-points) on 16 vCPUs (Intel Xeon), summing to 7.6 min.", "r²SCAN+rVV10 single point, 2 runs (22 atoms, 160 k-points, spin-polarised): 3.5 to 3.8 min each on 32 vCPUs (Intel Xeon).", "r²SCAN+rVV10 relaxation, 4 runs: from 38 s (11 atoms, 128 k-points, 3 steps) to 3.0 min (11 atoms, 128 k-points, spin-polarised, 7 steps) on 16 vCPUs, summing to 8.3 min.", "r²SCAN+rVV10 relaxation (22 atoms, 60 k-points, spin-polarised, 4 steps): 4.3 min on 32 vCPUs (Intel Xeon).", "r²SCAN+rVV10 single point with band energies (22 atoms, 160 k-points, bands at 132 k-points, spin-polarised): 4.8 min on 16 vCPUs (Intel Xeon).", "r²SCAN+rVV10 single point with density of states (22 atoms, 36 k-points, 288-point k-mesh for the density of states, spin-polarised): 89 s on 16 vCPUs (Intel Xeon).", "r²SCAN+rVV10+SOC single point with density of states (22 atoms, 36 k-points, 288-point k-mesh for the density of states): 22 min on 16 vCPUs (Intel Xeon).", "Together these used 18 vCPU-hours."]}}